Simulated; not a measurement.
{"material": "amorphous Ga₂₉Sn₂₈In₂₂Zn₂₁ oxide", "nominal_atomic_percent": {"Ga": 11.44, "In": 8.68, "O": 60.55, "Sn": 11.05, "Zn": 8.28}, "how_its_cells_were_made": "The learned potential PET-MAD-S 1.6 cooled 6 melts of about 99 atoms (starting temperature 3300 to 4000 K) at 75 to 220 K/ps, with its pressure corrected to DFT's, to 45% of their starting temperature, and then to 300 K in a few ps. VASP, in r²SCAN+rVV10 without spin, then relaxed each glass's atoms and volume at 0 K. Springs kept the hot anions from pairing. So fast a quench leaves more disorder than a real glass has, and the composition may really crystallise or unmix.", "cell": "Number 4 of 6. One cell's values scatter about the glass's.", "atoms_in_the_cell": {"Ga": 11, "In": 9, "O": 60, "Sn": 11, "Zn": 8}, "structure": {"method": "A learned potential's quench, last relaxed in r²SCAN+rVV10 by our DFT code.", "cubic_cell_side_angstrom": 10.719, "positions_angstrom": {"Ga": [[0.57, 9.93, 6.5], [10.46, 7.23, 8.1], [5.4, 8.01, 10.63], [2.64, 8.4, 4.33], [3.68, 6.05, 9.46], [0.31, 10.51, 3.74], [8.42, 6.31, 0.18], [3.54, 2.67, 4.04], [1.67, 4.97, 7.15], [8.7, 1.45, 10.41], [0.67, 2.16, 5.65]], "In": [[4.83, 8.75, 7.09], [7.77, 9.25, 1.9], [5.73, 1.93, 1.74], [0.88, 2.29, 2.1], [6.8, 6.29, 7.82], [1.07, 2.06, 8.93], [7.97, 9.32, 8.92], [0.05, 10.21, 0.62], [6.83, 3.85, 4.76]], "O": [[9.88, 9.65, 2.49], [7.33, 2.58, 6.32], [8.1, 5.08, 6.38], [4.67, 1.87, 10.68], [9.13, 7.17, 4.62], [1.52, 3.2, 0.11], [7.15, 9.17, 4.04], [10.34, 3.73, 8.92], [0.24, 4.64, 3.75], [4.75, 3.74, 4.87], [7.36, 2.6, 0.4], [6.08, 5.87, 3.96], [9.54, 4.84, 0.81], [6.07, 7.79, 1.71], [3.67, 6.14, 3.26], [1.44, 0.23, 2.12], [5.12, 5.25, 6.98], [7.21, 7.53, 9.89], [2.44, 5.22, 5.5], [1.31, 7.39, 3.56], [4.2, 6.63, 0.41], [8.82, 7.87, 7.58], [2.44, 3.45, 2.8], [0.75, 8.75, 7.87], [4.8, 7.39, 8.75], [4.79, 1.72, 7.76], [2.51, 1.98, 5.36], [10.18, 3.45, 6.2], [1.5, 8.82, 0.22], [10.35, 0.82, 9.82], [7.15, 2.59, 3.12], [9.97, 9.7, 5.23], [6.54, 7.81, 6.43], [4.34, 9.54, 10.71], [0.15, 5.99, 6.79], [4.83, 3.94, 1.6], [5.26, 10.62, 5.76], [0.05, 1.59, 4.02], [1.91, 5.86, 8.88], [8.0, 1.81, 8.65], [3.79, 9.17, 3.1], [0.64, 0.95, 7.06], [6.02, 10.23, 8.62], [8.42, 10.2, 0.04], [2.27, 3.35, 7.72], [1.75, 9.9, 5.0], [8.04, 10.3, 6.98], [10.03, 6.6, 9.77], [1.55, 5.8, 1.11], [7.56, 4.75, 8.99], [4.44, 4.37, 9.52], [9.65, 2.08, 1.4], [7.05, 5.24, 1.08], [6.29, 10.65, 2.02], [8.79, 7.35, 1.76], [4.44, 1.27, 3.31], [8.45, 4.74, 3.65], [2.35, 0.62, 9.75], [3.78, 7.71, 5.59], [3.36, 10.02, 7.78]], "Sn": [[4.31, 0.4, 9.43], [5.37, 10.22, 3.74], [6.63, 0.97, 7.22], [1.83, 5.46, 3.02], [4.35, 5.77, 5.2], [9.77, 5.26, 5.2], [5.25, 5.88, 1.99], [8.25, 8.72, 5.7], [8.4, 3.61, 1.92], [0.49, 4.99, 10.38], [8.67, 3.53, 7.72]], "Zn": [[3.42, 0.73, 6.42], [10.31, 7.74, 2.91], [6.23, 3.99, 10.27], [4.25, 3.6, 7.68], [3.43, 3.4, 0.32], [1.99, 9.43, 9.19], [7.73, 6.61, 3.29], [2.91, 9.57, 1.38]]}}, "density": {"method": "The volume that VASP's r²SCAN+rVV10 gave after the learned potential's quench.", "known_error": "It was 4% from the measured density (root mean square) in 45 oxide glasses and dense films.", "g_per_cm3": 6.19}, "thermal_conductivity": {"method": "Calculated by the harmonic theory of Allen and Feldman, in r²SCAN+rVV10 without spin, by our plane-wave PAW DFT code. That relaxed the cell's atoms again at its volume, to 0.003 eV/Å, and found its force constants by perturbation theory, at 500 eV and Γ. They were interpolated to 4×4×4 wavevectors, with the long-ranged forces of the Born charges. A mode's diffusivity sums its couplings to the others by the heat flux, and we gave that sum's delta function a Gaussian's standard deviation of 1 meV, which is four spacings of the lower half of the modes. The modes have Bose–Einstein statistics, and the structure is frozen at every temperature. Anharmonicity, the long free paths of sound waves, any electrons' heat and a film's interfaces are left out.", "known_error": "It usually reads low, and it failed its check on films. For about 55 bulk oxide glasses at room temperature, it gave a median 0.8 of the measured value, and 0.65 to 1.1 for eight in ten. About a quarter of those were measured as diffusivities, which we multiplied by our own heat capacities. For 19 oxide and nitride films the median was 0.8 too, but that range was 0.5 to 1.6, and it predicted the changes between one laboratory's films no better than assuming none. In–Zn and In–Ga–Zn oxides read 0.45 to 0.75, and no oxide of Hf or Zr could be checked. Other temperatures are nearly unchecked, and the cold values can be much lower still, as Si₃N₄'s was at 100 K.", "cautions": ["Some of these results are doubtful; see the notes after them."], "at_300_k_w_per_m_k": 0.818, "along_x_y_and_z_at_300_k_w_per_m_k": [0.854, 0.764, 0.837], "by_temperature_w_per_m_k": {"100 K": 0.46, "150 K": 0.606, "200 K": 0.704, "250 K": 0.772, "300 K": 0.818, "400 K": 0.876, "500 K": 0.907, "600 K": 0.926}, "notes_on_the_results": {"cautions": ["In this cell, the Bragg reflections are near or over our limit for a glass, so there may be some crystalline order."]}}, "dielectric_response": {"method": "Perturbation theory in r²SCAN+rVV10 by our DFT code, on a shifted 2×2×2 mesh, with the ions' part from the harmonic modes at Γ. One soft mode can dominate that part in a cell.", "known_error": "These weren't themselves checked against measurements. In 356 oxide cells both constants were a median 2% above those of a method in VASP, whose static constant erred by about 25% against measured oxides. That one was 1.6 to 1.8 times too high for five of nine films with much La or Zr, and only 0.4 to 0.6 of the four highest measured constants, those of Nb₂O₅, SrTa₂O₆, LaLuO₃ and a bismuth borate.", "electronic_dielectric_constant": 4.08, "static_dielectric_constant": 13.2, "mean_born_charges_e": {"Ga": 2.99, "In": 3.25, "O": -2.07, "Sn": 4.06, "Zn": 2.16}}, "notes_on_the_results": {"remarks": ["1 of the 6 melts showed Bragg peaks at first, and ended amorphous only when cooled again, faster."]}, "run_times": ["r²SCAN+rVV10 relaxation, perturbation theory with a field and Allen–Feldman sums in our DFT code (99 atoms): 681 s on 16 vCPUs (AMD EPYC)."]}